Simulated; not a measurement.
{"formula": "CsY(SeO3)Cl2", "space_group": "P2_1/c", "property": "lattice thermal conductivity", "of": {"temperature_K": 300}, "method": {"name": "the phonons' Boltzmann equation with three-phonon, four-phonon and isotope scattering, and wave-like tunnelling between branches, on forces from r²SCAN+rVV10", "program": "The DFT code, phono3py 4.13 and FourPhonon 1.3, with our own scripts for the force constants", "known_error": "In our tests near 300 K, some in PBEsol, crystals that were too anharmonic for this method or had imaginary modes came out at 0.3 to 4 times the measured value."}, "notes": ["The crystal is taken as perfectly ordered, and any mixing of its elements on one kind of site, as in a solid solution, would usually lower the conductivity, and greatly if their masses differ widely.", "Wavevectors q are in the reciprocal axes of the conventional cell.", "The remaining notes are on the crystal's structure and ground state.", "The gap in r²SCAN+rVV10 is typically 20 to 30% too narrow, by our tests."], "caution": "Some of these results are doubtful; see the notes after them.", "values": {"conductivity_W_per_m_K": null}, "structure": {"cell": {"a": 6.623, "b": 6.933, "c": 17.593, "beta": 102.51}, "sites": [["Cs", "4e", 0.246, 0.2102, 0.0579], ["Y", "4e", 0.1388, 0.67, 0.2576], ["Se", "4e", 0.3611, 0.1785, 0.2948], ["Cl", "4e", 0.1262, 0.6907, 0.1071], ["Cl", "4e", 0.2342, 0.6383, 0.4108], ["O", "4e", 0.178, 0.1555, 0.7524], ["O", "4e", 0.1863, 0.5057, 0.7697], ["O", "4e", 0.4907, 0.6606, 0.2706]], "relaxed_in": "r²SCAN+rVV10", "starting_structure": "a calculated one from the Materials Project"}, "ground_state": {"method": "r²SCAN+rVV10", "program": "dft", "energy_above_hull_meV_per_atom": 3, "magnetic_order": "none"}, "notes_on_the_results": {"notes": ["The conductivity isn't settled, since at 300 K the calculated widths of its phonons are on average 9.6% of their frequencies, and we trust this perturbation theory only up to 8%. Without four-phonon scattering, whose calculated rates are unsure once they are so high, the mean width would be 5.3%. The fitted force constants give no imaginary phonon.", "The solution itself came to 0.50 W/(m K), as a mean over directions. That and the figures below may be far off, and count as no values. In our tests, crystals that were too anharmonic mostly came out at 0.4 to 0.9 times their measured conductivities, but CuI at 4 times. The force constants were fitted to the forces in 70 randomly displaced supercells, with Born charges found by perturbation theory with r²SCAN.", "By direction, the solution came to 0.61 W/(m K) along a, 0.58 along b and 0.33 along c, and its principal values are 0.31, 0.58 and 0.61. The lowest lies 1° from the normal to a and b.", "The heat capacity is 1.42 MJ/(m³ K). In displacements as large as classical thermal motion's, the cubic forces are 17% of the harmonic ones. The strongest bonds set that figure, which says little of a loosely held atom. Over all the modes, most of which carry little heat, the phonons' widths are on average 9.6% of their frequencies, and would be 5.3% without four-phonon scattering. Four-phonon collisions make 33% of the scattering of those that carry the heat.", "Half of the heat is carried by phonons below 135 cm⁻¹, and nine tenths below 496, in a spectrum that reaches 867 and whose widest gap runs from 527 to 669. Half is carried by free paths of over 0.95 nm, in modes that hold 6.9% of the heat capacity. Half is carried by phonons that are faster than 1.4 km/s, and half by those that live longer than 0.69 ps. These medians follow whichever modes still carry the heat, so more scattering can raise them.", "By frequency, in steps of 100 cm⁻¹ from zero, the shares of the heat are 46, 18, 19, 6, 1, 2, 2 and 4%, with 2% above 800. By branch, counted from the lowest at each wavevector, the first 6 carry 7, 7, 5, 1, 7 and 1%, and the other 90 together 71%.", "These are the 8 modes with the largest shares of the heat on this mesh of 147 wavevectors, each with its number of equivalent wavevectors, its frequency, speed and lifetime, and their joint share: branch 5 at q = (0, 0, 1/3), ×2, 19 cm⁻¹, 2.9 km/s, 12 ps, 5.1%; branch 2 at q = (1/7, 0, 0), ×2, 12 cm⁻¹, 1.8 km/s, 13 ps, 2.4%; branch 2 at q = (0, 0, 1/3), ×2, 9 cm⁻¹, 1.1 km/s, 38 ps, 2.4%; branch 1 at q = (0, 0, 1/3), ×2, 7 cm⁻¹, 1.5 km/s, 17 ps, 1.9%; branch 3 at q = (0, 1/7, 1/3), ×4, 19 cm⁻¹, 1.7 km/s, 6.9 ps, 1.8%; branch 3 at q = (1/7, 0, −1/3), ×2, 17 cm⁻¹, 1.7 km/s, 8.4 ps, 1.3%; branch 2 at q = (0, 1/7, 0), ×2, 14 cm⁻¹, 1.8 km/s, 6.4 ps, 1.1%; branch 1 at q = (1/7, 1/7, −1/3), ×4, 16 cm⁻¹, 1.6 km/s, 4.5 ps, 1.0%. The modes nearest Γ also stand for the longer waves that the mesh misses, so their shares, and those of the lowest frequencies, depend on the mesh. The four-phonon rates are sampled at random, so the lifetime and share of a mode that is scattered mostly that way can be far off.", "It would be 34% higher without four-phonon scattering, the same with one isotope of each element, and the same by relaxation times, which treat every collision as resisting the flow. Tunnelling between modes gives 49% of it, or 0.25 W/(m K), which is left out of the shares of the heat above. Our own correction for the longest sound waves, which phono3py's mesh samples poorly, gives 4% of the conductivity. In grains of 100 nm, whose walls scatter every phonon, it is 0.49 W/(m K), or 98% as much. That includes 0.25 W/(m K) of tunnelling, which was calculated again with the walls' scattering added to the modes' widths. Of the heat in those grains, tunnelling aside, half is carried below 153 cm⁻¹ and nine tenths below 503, and the lowest three branches carry 17%. With tunnelling, the conductivity within such a grain is 0.60 W/(m K) along a, 0.58 along b and 0.30 along c. Tunnelling isn't calculated again for the mean values without four-phonon scattering and with one isotope of each element, but is held at 0.25 W/(m K).", "By the fitted force constants, the lowest optical mode at Γ is 19 cm⁻¹, moving the atoms mostly along b, with 29% of its kinetic energy on Y, 27% on Se, 16% on O, 15% on Cs and 13% on Cl; and the lowest mode of the waves that double the cell, at q = (0, 0, 1/2), is 10 cm⁻¹, moving the atoms mostly along b, with 30% of its kinetic energy on Cs, 22% on Y, 20% on Se, 17% on Cl and 12% on O. Under 40 cm⁻¹ the fit can be off by tens of cm⁻¹, and can hide a weak instability. A mode can be low because its atoms are heavy, so these shares needn't show which atom is held most loosely.", "At 300 K its phonons are strongly damped. Heat then also shifts their frequencies, which is left out, and can change the value by a third or more.", "A separate calculation of its harmonic spectrum, by frozen waves, found no imaginary mode at its own wavevectors."]}, "run_times": {"this_property": ["Drawing of randomly displaced supercells: 3 s on 4 vCPUs (Intel Xeon).", "r²SCAN+rVV10 single point, 74 runs: from 10 s (96 atoms, 2 k-points) to 68 s (160 atoms, 2 k-points) on 16 vCPUs, summing to 39 min.", "r²SCAN DFPT permittivity and Born charges with their ground state (32 atoms, 12 k-points, further k-points of its own for the field's response): 29 s on 16 vCPUs (Intel Xeon).", "phono3py and FourPhonon, phonon Boltzmann transport with three-phonon scattering and randomly sampled four-phonon processes, after a fit of force constants to given forces (32 atoms, 147 three-phonon q-points): 11 min on 16 vCPUs (Intel Xeon).", "Together these used 13 vCPU-hours."]}}